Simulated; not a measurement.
{"formula": "Li5Br4Cl", "space_group": "P3m1", "property": "Bader charges", "method": {"name": "r²SCAN, with Bader's analysis of the density", "program": "our DFT code", "known_error": "In our tests on over 100 crystals, our DFT code's and VASP's mean charges of an element differed by 0.01 e in the median, and by about 0.3 e at most, in perchlorates, where our DFT code's match a calculation with all the electrons."}, "notes": ["A Bader charge is not an oxidation state: in a salt it's usually smaller, and in an alloy it also counts how the atoms share the space.", "Our own script averages the atoms' charges, and gives any maximum of the density on a bond between two like atoms of a non-metal or metalloid to those atoms.", "The remaining notes are on the crystal's structure and ground state.", "The gap of a halide in r²SCAN is typically 25 to 35% too narrow, by our tests."], "values": {"mean_charges_e": {"Li": 0.9, "Br": -0.9, "Cl": -0.91}, "mean_basin_volumes_Å3": {"Li": 3.8, "Br": 45.1, "Cl": 39.7}}, "structure": {"cell": {"a": 4.107, "c": 32.993}, "sites": [["Li", "1a", 0, 0, 0], ["Li", "1a", 0, 0, 0.1928], ["Li", "1a", 0, 0, 0.3854], ["Li", "1a", 0, 0, 0.5902], ["Li", "1a", 0, 0, 0.795], ["Li", "1b", "1/3", "2/3", 0.0901], ["Li", "1b", "1/3", "2/3", 0.2829], ["Li", "1b", "1/3", "2/3", 0.4878], ["Li", "1b", "1/3", "2/3", 0.6926], ["Li", "1b", "1/3", "2/3", 0.8974], ["Br", "1a", 0, 0, 0.1156], ["Br", "1a", 0, 0, 0.3084], ["Br", "1a", 0, 0, 0.5132], ["Br", "1a", 0, 0, 0.718], ["Br", "1a", 0, 0, 0.9228], ["Br", "1b", "1/3", "2/3", 0.4108], ["Br", "1b", "1/3", "2/3", 0.6156], ["Br", "1b", "1/3", "2/3", 0.8204], ["Cl", "1b", "1/3", "2/3", 0.0189], ["Cl", "1b", "1/3", "2/3", 0.2117]], "relaxed_in": "r²SCAN", "starting_structure": "a calculated one from the Alexandria database"}, "ground_state": {"method": "r²SCAN", "program": "our DFT code", "energy_above_hull_meV_per_atom": 5, "magnetic_order": "none"}, "run_times": {"this_property": ["Our DFT code, r²SCAN single point with Bader charges (20 atoms, 144 k-points): 12 s on 16 vCPUs (Intel Xeon)."]}}